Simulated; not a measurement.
{"formula": "SnSe2", "space_group": "Ibam", "property": "Mössbauer parameters", "of": {"nucleus": "119Sn"}, "method": {"name": "r²SCAN+rVV10", "program": "dft", "known_error": "In our tests its isomer shifts missed 27 measured ones by 0.12 mm/s on average, and its splittings were typically a quarter off, and too large for tin(II)."}, "notes": ["The parameters are for atoms at rest. Velocities are for the γ ray of 23.87 keV. The splitting has the sign of eQVzz, for the excited level's tabulated quadrupole moment Q of −132 mb (Stone, IAEA, INDC(NDS)-0833, 2021).", "The isomer shift is against CaSnO₃ or SnO₂, from the density at the nucleus by a straight line that is fitted to the measured shifts of 27 sites. How well it ranks similar crystals hasn't been tested.", "Spin–orbit coupling is left out, which can move the gradients at and beside Sn. In our tests it moved some heavy elements' by next to nothing, and Bi's in Bi₂Se₃ by over half.", "Where the asymmetry is near 1, the signs and Vzz's axis say little.", "The remaining notes are on the crystal's structure and ground state.", "The gap in r²SCAN+rVV10 is typically 20 to 30% too narrow, by our tests."], "values": {"sites": {"Sn": {"isomer_shift_mm_per_s": 1.58, "quadrupole_splitting_mm_per_s": -0.36, "Vzz_1e21_V_per_m2": 3.94, "asymmetry": 0.86, "Vzz_axis": "along b"}}}, "structure": {"cell": {"a": 6.401, "b": 9.19, "c": 6.651}, "sites": [["Sn", "4a", 0, 0, 0.25], ["Se", "8j", 0.2286, 0.1383, 0]], "relaxed_in": "r²SCAN+rVV10", "starting_structure": "a guess, made by putting other elements into a known structure and scaling its cell"}, "ground_state": {"method": "r²SCAN+rVV10", "program": "dft", "energy_above_hull_meV_per_atom": 113, "magnetic_order": "none"}, "notes_on_the_results": {"notes": ["By Löwdin's projections, Sn's valence shell holds 1.25 s and 2.01 p electrons, of which the p orbital along the axis of Vzz holds 0.68 electrons, and the two across it 0.66 each on average. These counts move charge from anions to cations, so they compare only between sites with like neighbours, and to about 0.03 electron. In our tests an imbalance of under 0.2 electron followed the gradient poorly. In a few test crystals an s electron was worth about +3.6 mm/s of shift, and a p electron −0.4.", "The remaining notes are on the crystal's structure and ground state.", "The crystal lies 113 meV per atom above another structure of this formula, a measured one (COD 1548807) in space group P-3m1."]}, "run_times": {"this_property": ["r²SCAN+rVV10 single point with electric field gradients (6 atoms, 192 k-points): 10 s on 4 vCPUs (AMD EPYC).", "r²SCAN+rVV10 single point (6 atoms, 192 k-points): 14 s on 4 vCPUs (AMD EPYC).", "Together these used 96 vCPU-seconds."]}}